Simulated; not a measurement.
{"formula": "Ta2NbS6", "space_group": "C2/m", "property": "electric field gradients and quadrupole couplings", "method": {"name": "r²SCAN+rVV10", "program": "dft", "known_error": "In our tests on 74 crystals, 83 quadrupole couplings of various elements lay typically 10% from the measured ones, and within 25% four times in five, though small ones can be far off."}, "notes": ["The gradients are for atoms at rest. Vzz is the tensor's principal value of largest size. A coupling is the size of eQVzz/h, for the isotope's tabulated quadrupole moment Q (Stone, IAEA, INDC(NDS)-0833, 2021). A site's number counts its element's sites in the structure's order.", "Spin–orbit coupling is left out, which can move the gradients at and beside Ta. In our tests it moved some heavy elements' by next to nothing, and Bi's in Bi₂Se₃ by over half."], "caution": "Some of these results are doubtful; see the notes after them.", "values": {"sites": {"Ta": {"Vzz_1e21_V_per_m2": -14.2, "asymmetry": 0.09, "isotope": "181Ta", "quadrupole_coupling_size_MHz": 1090, "highest_NQR_line_MHz": 233}, "Nb": {"Vzz_1e21_V_per_m2": -6.04, "asymmetry": 0.55, "Vzz_axis": "at 60° to its shortest bond (to S)", "isotope": "93Nb", "quadrupole_coupling_size_MHz": 46.7, "highest_NQR_line_MHz": 7.6}, "S1": {"Vzz_1e21_V_per_m2": 2.36, "asymmetry": 0.78, "isotope": "33S", "quadrupole_coupling_size_MHz": 3.96, "highest_NQR_line_MHz": 2.17}, "S2": {"Vzz_1e21_V_per_m2": -1.76, "asymmetry": 0.23, "isotope": "33S", "quadrupole_coupling_size_MHz": 2.96, "highest_NQR_line_MHz": 1.49}, "S3": {"Vzz_1e21_V_per_m2": -2.92, "asymmetry": 0.02, "isotope": "33S", "quadrupole_coupling_size_MHz": 4.9, "highest_NQR_line_MHz": 2.45}}}, "structure": {"cell": {"a": 15.726, "b": 3.374, "c": 7.167, "beta": 108.56}, "sites": [["Ta", "4i", 0.344, 0, 0.6858], ["Nb", "2a", 0, 0, 0], ["S", "4i", 0.1675, 0, 0.0775], ["S", "4i", 0.1719, 0, 0.5752], ["S", "4i", 0.5023, 0, 0.7453]], "relaxed_in": "r²SCAN+rVV10", "starting_structure": "a calculated one from the Alexandria database"}, "ground_state": {"method": "r²SCAN+rVV10", "program": "dft", "energy_above_hull_meV_per_atom": 20, "magnetic_order": "none"}, "notes_on_the_results": {"notes": ["By Löwdin's projections, Nb's d orbitals hold 4.10 electrons, and dxy + dx²−y² − (dxz + dyz)/2 − dz² is −0.15, with z along the axis of Vzz. These counts move charge from anions to cations, so they compare only between sites with like neighbours, and to about 0.03 electron. A positive imbalance makes Vzz more positive, but uneven p orbitals, which aren't counted, often outweigh it.", "At Ta, S1, S2 and S3, a coarser mesh of k-points may change the gradient by up to a quarter, or by 0.04 × 10²¹ V/m² where it is small."]}, "run_times": {"this_property": ["r²SCAN+rVV10 single point with electric field gradients, 2 runs (9 atoms): 15 s (1,323 k-points) and 26 s (2,304 k-points) on 16 vCPUs (AMD EPYC).", "r²SCAN+rVV10 single point (9 atoms, 525 k-points): 12 s on 16 vCPUs (AMD EPYC).", "Together these used 14 vCPU-minutes."]}}